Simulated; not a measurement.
{"formula": "NiPt5Cu6", "space_group": "Immm", "property": "magnetic ordering temperature, exchange couplings and magnons", "method": {"name": "r²SCAN linear response, with a classical Monte Carlo", "program": "The DFT code and UppASD 6.0.2"}, "notes": ["The spins are turned slightly, with all the electrons free to relax, and the energy is mapped on E = −Σ J e·e over pairs of unit vectors, so a positive J favours parallel spins.", "The Curie–Weiss temperature is much rougher than an ordering temperature, and can have the wrong sign where couplings compete.", "A coupling's neighbours are the number of such pairs that an atom of its first site has, on average.", "The values leave out spin–orbit coupling.", "The remaining notes are on the crystal's structure and ground state.", "r²SCAN can give a metal moments that are too large, or that the real one lacks, and can choose the wrong order."], "caution": "Some of these results are doubtful; see the notes after them.", "values": {"curie_temperature_K": 70, "mean_field_temperature_K": 75, "curie_weiss_temperature_K": 75, "model_keeps_the_order": true, "magnon_bandwidth_meV": 48, "mean_spins_with_what_they_induce_μB": {"Ni": 1.16}, "chief_couplings": [{"pair": "Ni–Ni", "distance_Å": 3.82, "neighbours": 2, "J_meV": -0.51}, {"pair": "Ni–Ni", "distance_Å": 7.04, "neighbours": 8, "J_meV": 0.47}, {"pair": "Ni–Ni", "distance_Å": 7.2, "neighbours": 2, "J_meV": 0.41}, {"pair": "Ni–Ni", "distance_Å": 7.64, "neighbours": 2, "J_meV": 1.58}, {"pair": "Ni–Ni", "distance_Å": 8.87, "neighbours": 8, "J_meV": 0.33}, {"pair": "Ni–Ni", "distance_Å": 12.1, "neighbours": 4, "J_meV": 0.51}, {"pair": "Ni–Ni", "distance_Å": 16.22, "neighbours": 4, "J_meV": 1.23}]}, "structure": {"cell": {"a": 3.819, "b": 7.198, "c": 11.485}, "sites": [["Ni", "2a", 0, 0, 0], ["Pt", "2d", 0.5, 0, 0.5], ["Pt", "4i", 0, 0, 0.3314], ["Pt", "4j", 0.5, 0, 0.1583], ["Cu", "4h", 0, 0.2507, 0.5], ["Cu", "8l", 0, 0.2487, 0.1653]], "relaxed_in": "r²SCAN", "starting_structure": "a calculated one from the Alexandria database"}, "ground_state": {"method": "r²SCAN", "program": "dft", "energy_above_hull_meV_per_atom": 48, "magnetic_order": "ferromagnetic", "kind_of_order_is_decided_in_this_method": false}, "notes_on_the_results": {"notes": ["In this calculation it is a metal.", "All of one atom's couplings add up to: Ni +19.5 meV. The model fades them out between 12 and 24 Å, and each sum is of the faded ones, though the chief couplings are given whole. Couplings that aren't listed change these sums markedly.", "In the model this order is stable against every small turn, so no spiral, canting or other order lies lower.", "Moments this small change their size as they turn, which the model leaves out, so the temperatures may be wrong by a factor of two or more.", "The magnons are from linear spin-wave theory without anisotropy, and the stiffness D of ħω = Dq² is 652 meV Å², the geometric mean of three principal values that run from 310 to 1200. That is an exchange stiffness A of 1.9 pJ/m. But the long waves depend too much on distant couplings for that to be given as a value. The higher magnons would be broadened by the electrons' spin flips. The model holds these small moments at a fixed size, so its magnons may be far off.", "The response is on a k-mesh of 675 points, with a smearing of 0.1 eV.", "A metal's distant couplings converge slowly. In our test on 142 metals of up to 16 atoms, by the force theorem, a k-mesh 1.5 times as fine, with the couplings faded out by 36 Å, changed the mean-field temperature by a median 1%. It changed those stiffnesses and magnon speeds that we would give as values by a median 3%, and one in ten by over 14%, and it reversed the order's stability against small turns in 9 of the metals.", "The remaining notes are on the crystal's structure and ground state.", "The magnetic order is undecided, since the lowest states are too close to rank with confidence."]}, "run_times": {"this_property": ["r²SCAN single point (12 atoms, 96 k-points, spin-polarised, light settings): 18 s on 4 vCPUs (Intel Xeon).", "r²SCAN single point with exchange couplings (12 atoms, 675 k-points, spin-polarised): 11 min on 16 vCPUs (Intel Xeon).", "UppASD, classical Heisenberg Monte Carlo temperature scan with the model's ground state and spin waves (1 spin and 175 couplings per cell, supercells of some thousands of spins): 2.7 min on 2 vCPUs (AMD EPYC).", "Together these used 3.0 vCPU-hours."]}}